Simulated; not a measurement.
{"formula": "LaSi2P6", "space_group": "Cmc2_1", "property": "point defect", "of": {"defect": "N on P's site", "site": ["P", "4a", 0, 0.1554, 0.7239]}, "method": {"name": "r²SCAN supercell at one k-point, searched from several starting structures in PBEsol, corrected for its size, and set against HSE06's band edges", "program": "VASP 6.6.1, with our DFT code for the band edges and the permittivity, and pydefect 0.10.1 for the correction", "known_error": "This sort of defect wasn't checked systematically, but donors' levels deeper than 0.1 eV were 0.4 eV from measured ones on average, and anion vacancies' 0.6 eV; formation energies were 0.5 eV off for Schottky and Frenkel pairs, nearly all in halides, and a like calculation of neutral oxygen vacancies was 0.8 eV off."}, "notes": ["Charges from +2 to −2 were calculated, in a supercell of 72 atoms whose images lie 10.2 Å apart. There, at one mean-value k-point, away from Γ, VASP relaxed 20 defect structures with PBEsol, and then, with r²SCAN, the best at each charge that the defect held. A relaxation stops, often at its first step in the second functional, once it is predicted to gain under 4 meV more in the first or 8 meV in the second, and that gain is counted. One that runs out of steps may have up to 50 meV left. The size correction (after Kumagai and Oba) uses a static permittivity of 13.4 to 15.2 by axis. Of three sites it is on the one that is lowest at a charge of 0, by 0.17 and 1.07 eV in PBEsol. Its other charges were started only there, and on another site its levels may differ. Of the 16 sites that P has, only three were calculated.", "N₂ is taken as no richer than at 1000 K and 1 bar, and all else is at 0 K."], "caution": "Some of these results are doubtful; see the notes after them.", "structure": {"cell": {"a": 10.183, "b": 28.373, "c": 10.474}, "sites": [["La", "4a", 0, 0.0413, 0], ["La", "4a", 0, 0.234, 0.4611], ["La", "4a", 0, 0.31, 0.9804], ["La", "4a", 0, 0.4187, 0.575], ["Si", "8b", 0.1608, 0.0807, 0.3981], ["Si", "8b", 0.1707, 0.4336, 0.2164], ["Si", "8b", 0.1712, 0.1785, 0.1899], ["Si", "8b", 0.1772, 0.1649, 0.8569], ["P", "4a", 0, 0.0429, 0.2981], ["P", "4a", 0, 0.0774, 0.7182], ["P", "4a", 0, 0.1554, 0.7239], ["P", "4a", 0, 0.2267, 0.1732], ["P", "4a", 0, 0.3173, 0.6979], ["P", "4a", 0, 0.3455, 0.3666], ["P", "4a", 0, 0.4257, 0.9362], ["P", "4a", 0, 0.4683, 0.113], ["P", "8b", 0.1537, 0.0478, 0.5964], ["P", "8b", 0.1553, 0.3547, 0.223], ["P", "8b", 0.1604, 0.458, 0.8238], ["P", "8b", 0.1653, 0.2669, 0.6898], ["P", "8b", 0.1995, 0.4707, 0.4014], ["P", "8b", 0.2035, 0.156, 0.3953], ["P", "8b", 0.2053, 0.1233, 0.0386], ["P", "8b", 0.2063, 0.2415, 0.8851]], "relaxed_in": "r²SCAN", "starting_structure": "a calculated one from the Materials Project"}, "values": {"host_band_gap_eV": 1.46, "stable_charges": [0], "further_charges_may_be_stable": true, "transition_levels": [], "formation_energy_with_fermi_level_at_valence_band_top_eV": {"+1": 2.05, "0": 1.9}, "formation_energy_with_fermi_level_in_mid_gap_eV": 1.9, "growth_for_these_energies": {"favours_the_defect": "most", "chemical_potentials_from_elements_at_0_K_eV": {"N": -1.93, "P": -0.11}, "in_equilibrium_with": ["solid LaP₅ from the Materials Project", "solid LaSiP₃ from the Materials Project", "solid Si₃N₄ from the Materials Project"]}}, "ground_state": {"method": "r²SCAN", "program": "our DFT code", "energy_above_hull_meV_per_atom": 0, "magnetic_order": "none"}, "notes_on_the_results": {"notes": ["Aligned by the mean electrostatic potential, HSE06's valence-band top lies 0.22 eV below r²SCAN's, and its conduction-band bottom 0.13 eV above r²SCAN's, whose gap is 1.10 eV with the supercell's settings. Unless it is said below, a deep level stays put while those edges move, so its depth changes by that edge's shift.", "No positive state was found to be stable in the gap (though the crossing (+1/0) lies only 0.15 eV inside the valence band).", "At a charge of 0, it has 1 P at 1.76 Å and 2 Si at 1.84 Å, where P had 1 P at 2.21 Å and 2 Si at 2.30 Å, and lies 0.7 Å off the site. At a charge of −2, it has 1 P at 1.77 Å and 2 Si at 1.84 Å, where P had 1 P at 2.21 Å and 2 Si at 2.30 Å, and lies 0.7 Å off the site.", "Much of the conduction-band bottom lies on La, whose 4f levels r²SCAN misplaces, so the defect's levels are less sure than usual.", "The last two electrons at a charge of −2 were also put into the perfect crystal, with their distortion, and relaxed as the defect was. Their level there is 1.42 eV above the valence-band top. The defect's own level can't be set directly against that, since its size correction puts the whole charge at the guest. With the guest and the pair corrected as two point charges instead, the defect binds each electron 0.02 eV less deeply than the perfect crystal does. The crystal may also hold a deeper pair of another kind, which wasn't sought.", "These further numbers aren't settled. With a calculated band mass of 2 free-electron masses, a hydrogen-like model would bind the hole at a charge of −1 by roughly 0.55 eV, though it doesn't hold for so tight an orbit.", "At a charge of −2 the last two electrons are bound hardly more deeply, if at all, than a pair that the perfect crystal holds by itself. So they may well be the host's, and that charge isn't counted. Whether a charge more negative than 0 is stable isn't known, since that turns on an energy that this method can't give.", "These numbers aren't settled, and are only for information. With the Fermi level at the valence-band top, the formation energy came out at 4.58 eV at a charge of −2.", "With the Fermi level at the valence-band top, the formation energy is 4.61 eV at a charge of +2. By these runs that charge is never stable, and in a larger cell the defect may not keep it.", "At a charge of +1, where it isn't stable, the last carriers may be the band's own, which only so small a cell holds near the defect. An electron that might trap itself beside it wasn't sought. Only the nearest neighbours are listed, so longer bonds may be left out.", "At one or more charges, the potentials at the distant atoms, on which the correction for the supercell's size is aligned, disagree among themselves. So that correction is unusually uncertain there, and the values that it's likeliest to spoil aren't given.", "The remaining notes are on the crystal's structure and ground state.", "At its size, the gap in r²SCAN is typically 20 to 40% too narrow, by our tests, and can be under half the real one."]}, "run_times": {"this_property": ["Our DFT code, r²SCAN single point (72 atoms, 15 k-points): 26 s on 16 vCPUs (AMD EPYC).", "Our DFT code, HSE06 single point with band energies (72 atoms, 6 k-points, bands at 3 k-points): 45 min on 32 vCPUs (AMD EPYC).", "Our DFT code, r²SCAN single point with band energies (72 atoms, 15 k-points, bands at 4 k-points): 34 s on 16 vCPUs (AMD EPYC).", "Our DFT code, r²SCAN DFPT Γ-point phonons, permittivity and Born charges with their ground state (72 atoms, 3×3×3 k-mesh, further k-points of its own for the field's response): 34 min on 16 vCPUs (AMD EPYC).", "pydefect, finite-size charge corrections, 20 runs: 2 to 4 s each on 4 vCPUs, summing to 48 s.", "Its runs, timed or not, include those on the perfect crystal, and any on an element, but not those behind its hull of competing phases."]}}